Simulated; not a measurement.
{"formula": "TiCrGeC", "space_group": "P-3m1", "property": "altermagnetism and spin splitting", "method": {"name": "r²SCAN", "program": "dft", "known_error": "Its classing of a given order agreed with a second analysis for all 137 antiferromagnets in our tests, so it is as sure as the calculated order and structure."}, "notes": ["In the calculated order, spins are opposed in all of the Cr–Cr pairs at 2.68 Å and in none at 3.06 Å. The real crystal's pattern can be another.", "The remaining notes are on the crystal's structure and ground state.", "r²SCAN puts the magnetic metals Cr, Fe and Co too low in energy beside many of their compounds, so one that has been made can seem unstable, most of all where that element is among its competing phases.", "r²SCAN can give a metal moments that are too large, or that the real one lacks, and can choose the wrong order."], "structure": {"cell": {"a": 3.059, "c": 12.531}, "sites": [["Ti", "2d", "1/3", "2/3", 0.0928], ["Cr", "2d", "1/3", "2/3", 0.4197], ["Ge", "2d", "1/3", "2/3", 0.7417], ["C", "1a", 0, 0, 0], ["C", "1b", 0, 0, 0.5]], "relaxed_in": "r²SCAN", "starting_structure": "a calculated one, made by putting other elements into a structure from the Materials Project or the Crystallography Open Database and relaxing it with the learned potential PET-OMat"}, "values": {"is_altermagnet": false, "largest_spin_moment_within_a_sphere_μB": 2.06}, "ground_state": {"method": "r²SCAN", "program": "dft", "energy_above_hull_meV_per_atom": 28, "magnetic_order": "antiferromagnetic"}, "notes_on_the_results": {"notes": ["It isn't an altermagnet, since an inversion takes one spin's atoms to the other's, which makes the two spins' bands the same at every k-point. None of the orders that were searched is one."]}}